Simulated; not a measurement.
{"formula": "GdThTe4", "space_group": "Imm2", "property": "Mössbauer parameters", "of": {"nucleus": "155Gd"}, "method": {"name": "r²SCAN+rVV10", "program": "dft", "known_error": "In our tests its isomer shifts missed 17 measured ones by 0.02 mm/s on average, of a range of 0.7."}, "notes": ["The parameters are for atoms at rest. Velocities are for the γ ray of 86.5 keV. The coupling is eQVzz, for the ground level's tabulated quadrupole moment Q of +1270 mb (Stone, IAEA, INDC(NDS)-0833, 2021).", "The isomer shift is against a source in SmPd₃, from the density at the nucleus by a straight line that is fitted to the measured shifts of 17 sites. Thirteen of those sites are in closely related silicides, and none is in an oxide. In our tests on three metals, Vzz was 0.4 to 1.6 times the measured one.", "Spin–orbit coupling is left out, which can move the gradients at and beside Gd, Th and Te. In our tests it moved some heavy elements' by next to nothing, and Bi's in Bi₂Se₃ by over half.", "The gradients are those of the magnetic state, whose order, uneven filling of the orbitals or slight distortion can give a site a gradient or an asymmetry that the structure's symmetry forbids."], "caution": "The crystal's structure or ground state is in some doubt; see the notes after the results.", "structure": {"cell": {"a": 4.289, "b": 6.204, "c": 14.267}, "sites": [["Gd", "2a", 0, 0, 0], ["Th", "2a", 0, 0, 0.2764], ["Te", "2b", 0, 0.5, 0.3451], ["Te", "2b", 0, 0.5, 0.9358], ["Te", "4d", 0, 0.2514, 0.6395]], "relaxed_in": "r²SCAN+rVV10", "starting_structure": "a guess, made by putting other elements into another crystal's structure, and relaxing or resizing it with learned potentials"}, "values": {"sites": {"Gd": {"isomer_shift_mm_per_s": 0.61, "quadrupole_coupling_mm_per_s": 2.0, "Vzz_1e21_V_per_m2": 4.55, "asymmetry": 0.49, "Vzz_axis": "along b"}}}, "ground_state": {"method": "r²SCAN+rVV10", "program": "dft", "energy_above_hull_meV_per_atom": 0, "magnetic_order": "antiferromagnetic", "kind_of_order_is_decided_in_this_method": false}, "notes_on_the_results": {"notes": ["No hyperfine field is given, since in our tests at Eu and Gd its contact part was 3 to 8 times the whole measured field.", "The remaining notes are on the crystal's structure and ground state.", "The magnetic order is undecided, since the lowest states are too close to rank with confidence.", "r²SCAN+rVV10 can choose the wrong magnetic order in a metal."]}, "run_times": {"this_property": ["r²SCAN+rVV10 single point with electric field gradients, 2 runs (24 atoms, spin-polarised): 5.4 min (144 k-points) and 8.4 min (240 k-points) on 16 vCPUs (Intel Xeon)."]}}